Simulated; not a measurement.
{"formula": "MgMnSc4S8", "space_group": "R3m", "property": "band gap", "method": {"name": "HSE06, without phonons or spin–orbit coupling", "program": "dft", "known_error": "In our tests on eight chalcogenides of divalent manganese, HSE06 missed the measured gap by 0.3 eV on average, and was about 1 eV too narrow in the one oxide."}, "notes": ["Whether the gap is direct is judged in the zone of the magnetic cell, which is twice as large as the crystal's primitive cell and folds its bands.", "The remaining notes are on the crystal's structure and ground state.", "r²SCAN can choose the wrong magnetic order, or give one to a crystal that really has none."], "values": {"band_gap_eV": 2.39, "gap_type": "indirect", "least_direct_gap_eV": 2.42}, "structure": {"cell": {"a": 7.564, "c": 18.379}, "sites": [["Mg", "3a", 0, 0, 0], ["Mn", "3a", 0, 0, 0.3745], ["Sc", "3a", 0, 0, 0.7572], ["Sc", "9b", 0.1634, 0.8366, 0.2125], ["S", "3a", 0, 0, 0.1345], ["S", "3a", 0, 0, 0.6219], ["S", "9b", 0.1552, 0.8448, 0.4637], ["S", "9b", 0.1767, 0.8233, 0.9579]], "relaxed_in": "r²SCAN", "starting_structure": "a calculated one from the Alexandria database"}, "ground_state": {"method": "r²SCAN", "program": "dft", "energy_above_hull_meV_per_atom": 72, "band_gap_eV": 1.39, "magnetic_order": "antiferromagnetic"}, "run_times": {"this_property": ["HSE06 single point with band energies (28 atoms, 16 k-points, bands at 2 k-points, spin-polarised): 84 s on 16 vCPUs (AMD EPYC)."]}}